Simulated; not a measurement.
{"formula": "PdGa5", "space_group": "I4/mcm", "property": "orbital make-up of the electronic states", "method": {"name": "r²SCAN, with Löwdin's projections of the states", "program": "our DFT code", "known_error": "In our tests on 61 crystals, our DFT code and VASP agreed within 0.05 eV on a centre and 1 point on a share nine times in ten, but another choice of orbitals often changes a share by 10 to 60% of itself, and typically moves a centre by 0.1 eV, or by 0.3 for an early metal's d and 0.7 for a metal's p."}, "notes": ["Our DFT code projects the states on free atoms' orbitals, made orthogonal by Löwdin's method, and our own script averages over energy, so counts and shares are approximate.", "A shell's centre is the mean energy of the middle 80% of its filled states, over all its element's atoms, and its marks are the means around their 10% and 90% points. Its count includes its share of the bonds, so a formally empty shell has one too.", "Energies are from the Fermi level, and states are counted down to −12 eV, or −17 for Ga 4s and Ga 4p. A shell may have gaps between its marks, so its centre is a mean and needn't be a level. Weight in a distant band can pull a mark far out, and the centre too.", "Densities of states are of both spins, and are converged to about 5%, except beside narrow peaks and in dips. Those at the Fermi level are averaged over about 0.1 eV, so beside a steep edge they take in its tail.", "The rest of the states lies in shells that aren't named, such as most elements' outer s, or in no orbital, as between the atoms. Most metals' empty p shells aren't projected on, so their neighbours' counts and shares take in part of that weight."], "structure": {"cell": {"a": 6.434, "c": 9.916}, "sites": [["Pd", "4a", 0, 0, 0.25], ["Ga", "4c", 0, 0, 0], ["Ga", "16l", 0.1453, 0.6453, 0.1395]], "relaxed_in": "r²SCAN", "starting_structure": "a measured one from the Crystallography Open Database"}, "values": {"filled_shells": {"Pd 4d": {"electrons_per_atom": 9.2, "centre_eV": -4.42, "lower_mark_eV": -6.0, "upper_mark_eV": -2.6}, "Ga 4s": {"electrons_per_atom": 1.1, "centre_eV": -6.11, "lower_mark_eV": -10.1, "upper_mark_eV": -1.3}, "Ga 4p": {"electrons_per_atom": 1.9, "centre_eV": -4.18, "lower_mark_eV": -9.1, "upper_mark_eV": -0.8}}, "states_at_the_fermi_level_per_eV_per_atom": 0.2, "mean_states_per_eV_per_atom_in_ranges_from_the_fermi_level": {"−1.5 to 0 eV": 0.33, "−0.3 to 0 eV": 0.23, "0 to 0.3 eV": 0.2, "0 to 1.5 eV": 0.31}, "shares_at_the_fermi_level_percent": {"Ga 4p": 63, "Ga 4s": 25, "Pd 4d": 9, "the rest": 4}, "states_at_the_fermi_level_per_eV_per_atom_of_its_element": {"Pd 4d": 0.11, "Ga 4s": 0.058, "Ga 4p": 0.15}}, "ground_state": {"method": "r²SCAN", "program": "our DFT code", "energy_above_hull_meV_per_atom": 12, "magnetic_order": "none"}, "notes_on_the_results": {"notes": ["Within 1.5 eV of the Fermi level the density of states, per eV and atom and averaged over about 0.1 eV, is highest (0.42) at +1.25 eV. Within 1.5 eV of the Fermi level it is lowest (0.19) at +0.10 eV."]}, "run_times": {"this_property": ["Our DFT code, r²SCAN single point with density of states (12 atoms, 7×7×7 k-mesh, 13×13×13 k-mesh for the density of states): 20 s on 16 vCPUs (AMD EPYC)."]}}